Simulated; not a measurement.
{"formula": "BaB6", "space_group": "Pm-3m", "property": "relaxed structure and ground state", "method": {"name": "SCAN", "program": "VASP 6.6.1", "in_general": "The crystal is relaxed with density functional theory in VASP, a plane-wave PAW code, using SCAN, a meta-GGA functional, with spin. DFT starts from a learned potential's guess (PET-MAD or PET-OMat) where that lies near the starting structure, and from the starting structure too where the guess goes far. A few collinear magnetic orders are tried wherever a moment survives, and the relaxation keeps the starting symmetry unless such an order lowers it. All this is at 0 K, for perfectly ordered crystals, without zero-point energy, spin–orbit coupling, a Hubbard U or long-range dispersion forces. VASP gives the energies, forces and stresses, and our own optimiser moves the atoms and the cell, with the stress corrected for the finite cutoff."}, "structure": {"cell": {"a": 4.257}, "sites": [["Ba", "1a", 0, 0, 0], ["B", "6f", 0.2054, 0.5, 0.5]], "relaxed_in": "SCAN", "starting_structure": "a measured one from the Crystallography Open Database", "before_relaxation": {"space_group": "Pm-3m", "cell": {"a": 4.268}, "sites": [["Ba", "1a", 0, 0, 0], ["B", "6f", 0.207, 0.5, 0.5]]}}, "values": {"volume_Å3_per_atom": 11.02, "density_g_per_cm3": 4.35, "formation_energy_eV_per_atom": -0.482, "band_gap_eV": 0.0, "magnetic_order": "none"}, "measured": ["Measured at an unlisted temperature: a = 4.268 Å (Comptes Rendus Hebdomadaires des Seances de l'Academie des Sciences 234, 2621, 1952; COD 1009052). The relaxed volume is 0.8% smaller. In the measured cell, the relaxed fractional coordinates put every atom within 0.01 Å of its measured place."], "notes_on_the_results": {"notes": ["Relaxed BaB₆: space group Pm-3m, 7 atoms in the primitive cell, 11.02 Å³ per atom, 4.35 g/cm³", "Neighbours: Ba has 24 B at 3.13 Å. B has 5 B (1 at 1.75 and 4 at 1.77 Å) and 4 Ba at 3.13 Å.", "Formation energy: −0.482 eV per atom, from bcc Ba (space group Im-3m) and α-rhombohedral B (space group R-3m).", "Magnetism: no moments survive from a start with parallel spins.", "Band gap (SCAN): none, or under 0.05 eV, as the valence and conduction bands touch or nearly do. They are at most 0.01 eV apart, and the search goes no further. The density of states at the Fermi level, averaged over about 0.1 eV, is under 0.02 per eV per atom."]}, "run_times": {"this_calculation": ["VASP, SCAN single point, 2 runs (7 atoms): 39 s (686 k-points) and 40 s (54 k-points, spin-polarised, light settings) on 4 vCPUs (AMD EPYC).", "The learned potential PET-OMat, finite-difference Hessian to precondition DFT's relaxation, 2 runs (7 atoms): 9 s each on 4 vCPUs (Intel Xeon).", "VASP, SCAN relaxation, 2 runs (7 atoms, 3 steps): 71 s (128 k-points) and 81 s (256 k-points) on 4 vCPUs (AMD EPYC).", "VASP, SCAN single point with band energies (7 atoms, 250 k-points, bands at 285 k-points): 3.2 min on 4 vCPUs (AMD EPYC).", "Together these used 29 vCPU-minutes."]}}